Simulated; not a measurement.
{"formula": "Ca2CuZn", "space_group": "R3m", "property": "one free layer's structure and bands, and the energy to peel it off the crystal", "method": {"name": "r²SCAN+rVV10", "program": "dft", "known_error": "In our tests its exfoliation energies lay within the wide scatter of measurements for three crystals and 35% under the one measurement for a fourth, and of gapless layers only graphene has been compared, whose work function it put 0.3 eV too low."}, "notes": ["The layer's values leave out spin–orbit coupling.", "The layer was relaxed with about 14 Å of vacuum between its images, keeping its symmetry, and wasn't tested for distortions or unstable vibrations. Its cell is converged to about 0.3% by its stress, with any steps made between relaxations in fixed cells.", "The space group and the ground state are the bulk crystal's, as are the sizes of the errors in the later notes, though their warnings about the method hold for the layer too."], "caution": "Some of these results are doubtful; see the notes after them.", "values": {"exfoliation_energy_meV_per_Å2": 49.0, "exfoliation_energy_meV_per_atom": 188, "layer_band_gap_eV": 0.0, "layer_states_at_fermi_level_per_eV_per_atom": 0.78, "layer_work_function_eV": 3.05, "layer_magnetic_order": "none", "layer_thickness_between_outermost_nuclei_Å": 3.66, "layer_strain_when_freed_percent": 0.6, "layer_spacing_in_the_crystal_Å": 7.12, "shortest_contact_between_layers_Å": 4.12}, "structure": {"free_layer": {"layer_group_in_its_standard_setting": "p-6m2", "cell": {"a": 4.238, "b": 4.238, "gamma": 120.0}, "columns": ["element", "x", "y", "height_Å"], "atoms": [["Ca", 0.0, 0.0, -1.831], ["Ca", 0.0, 0.0, 1.831], ["Cu", 0.3333, 0.6667, 0.0], ["Zn", 0.6667, 0.3333, 0.0]], "relaxed_in": "r²SCAN+rVV10"}, "bulk_crystal": {"cell": {"a": 4.213, "c": 21.351}, "sites": [["Ca", "3a", 0, 0, 0], ["Ca", "3a", 0, 0, 0.1776], ["Cu", "3a", 0, 0, 0.4217], ["Zn", "3a", 0, 0, 0.7556]], "relaxed_in": "r²SCAN+rVV10", "starting_structure": "a calculated one from the Alexandria database"}}, "ground_state": {"method": "r²SCAN+rVV10", "program": "dft", "energy_above_hull_meV_per_atom": 20, "magnetic_order": "none"}, "notes_on_the_results": {"notes": ["Those differ slightly, which adds to the error of any difference between the runs, and can by itself fail a check.", "The shortest contact between the crystal's layers is Ca–Ca, which may be partly a chemical bond, unlike those in the van der Waals crystals of our tests.", "The remaining notes are on the crystal's structure and ground state.", "Another structure of this formula, one from OQMD in space group Amm2, lies 14 meV per atom below the crystal."]}, "run_times": {"this_property": ["r²SCAN+rVV10 single point (4 atoms, 1,690 k-points): 52 s on 4 vCPUs (AMD EPYC).", "r²SCAN+rVV10 single point (4 atoms, 1,690 k-points): 20 s on 16 vCPUs (AMD EPYC).", "r²SCAN+rVV10 single point, 4 runs (4 atoms, 169 k-points, cell with vacuum): from 21 s to 79 s (spin-polarised) on 4 vCPUs (AMD EPYC), summing to 3.3 min.", "r²SCAN+rVV10 relaxation in a fixed cell, 3 runs (4 atoms, 169 k-points, cell with vacuum, 3 steps): 37 to 57 s each on 4 vCPUs (AMD EPYC), summing to 2.2 min.", "r²SCAN+rVV10 single point with band energies (4 atoms, 169 k-points, bands at 96 k-points, cell with vacuum): 41 s on 4 vCPUs (AMD EPYC).", "Together these used 34 vCPU-minutes."]}}